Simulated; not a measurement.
{"formula": "Fe6OF11", "space_group": "Amm2", "property": "relaxed structure and formation energy", "method": {"name": "r²SCAN+U (U = 2.5 eV on Fe)", "program": "dft", "known_error": "On oxides and halides with a U in our tests, it missed measured formation enthalpies by 0.03 eV per atom and volumes by 1% on average. Its competing phases and elements may have used any of our builds. Put on one zero, their energies agreed within 0.13 meV per atom in nine of ten, but about one magnetic run in fifty ended in another state."}, "notes": ["A learned potential took the relaxation's first steps, and DFT finished it. No distortion of lower symmetry was looked for, except any that an order of spins or orbitals brings, so the crystal may be unstable against one.", "The hull is built from a list of measured and predicted phases of these elements, in the same method. Most of those were relaxed by a learned potential and then loosely by DFT, which in a few left the potential's cell as it was.", "The energies of the metals with a U, and of O₂, F₂ and Cl₂, each have a shift that is fitted to measured formation enthalpies.", "In our tests on fluorides of Cr and Co, the method favoured the metal's higher valence by about 0.2 eV per metal atom, which bears on the energy above the hull.", "A label such as Fe1 counts that element's sites, in the structure's order.", "The formation energy is relative to Fe's fitted energy, O₂'s fitted energy and F₂'s fitted energy.", "In our tests on five chlorides and bromides, the gap in r²SCAN with a U was up to 1.5 eV too narrow. We have tested no fluoride, whose gap may be several eV too narrow.", "r²SCAN+U can choose the wrong magnetic order, or give one to a crystal that really has none."], "caution": "Some of these results are doubtful; see the notes after them.", "values": {"formation_energy_eV_per_atom": -2.451, "energy_above_hull_meV_per_atom": 16, "band_gap_eV": 0.74, "density_g_per_cm3": 4.31, "volume_Å3_per_atom": 11.98, "magnetic_order": "ferrimagnetic", "kind_of_order_is_decided_in_this_method": true, "net_moment_μB_per_formula_unit": 1.0, "dimensions_of_bonding": 3, "is_polar": true, "nearest_neighbours_Å": {"Fe–O": 1.93, "Fe–F": 1.98}, "neighbours": {"Fe1": "1 O at 1.97 Å and 5 F (1 at 2.10 and 4 at 2.12 Å) [FeOF₅ octahedron, angles 81 to 99°]", "Fe2": "2 O at 1.93 Å and 4 F (2 at 1.98 and 2 at 2.20 Å) [FeO₂F₄ octahedron, uneven bonds, angles 77 to 113°]", "Fe3 and Fe4": "6 F at 1.98 to 2.12 Å [FeF₆ octahedron, angles 80 to 100°]", "O": "3 Fe (2 at 1.93 and 1 at 1.97 Å)", "F1": "3 Fe (1 at 2.10 and 2 at 2.20 Å)", "F2, F3, F4, F5 and F6": "3 Fe at 1.98 to 2.12 Å"}, "shortest_distances_of_other_pairs_Å": {"Fe–Fe": 3.22}, "lowest_mixture_of_other_formulas": [{"formula": "FeF2", "space_group": "P4_2/mnm", "share_of_atoms": 0.833, "formation_energy_eV_per_atom": -2.537, "structure_is_from": "the Materials Project"}, {"formula": "Fe2O3", "space_group": "R-3c", "share_of_atoms": 0.093, "formation_energy_eV_per_atom": -1.703, "structure_is_from": "the Materials Project"}, {"formula": "FeF3", "space_group": "R-3c", "share_of_atoms": 0.074, "formation_energy_eV_per_atom": -2.638, "structure_is_from": "the Materials Project"}], "energy_above_that_mixture_meV_per_atom": 16}, "structure": {"cell": {"a": 3.219, "b": 20.153, "c": 6.649}, "sites": [["Fe", "2a", 0, 0, 0], ["Fe", "2b", 0.5, 0, 0.4579], ["Fe", "4d", 0, 0.1659, 0.4931], ["Fe", "4e", 0.5, 0.1668, 0.9916], ["O", "2a", 0, 0, 0.2966], ["F", "2a", 0, 0, 0.6835], ["F", "4d", 0, 0.1657, 0.1951], ["F", "4d", 0, 0.1688, 0.7903], ["F", "4e", 0.5, 0.0681, 0.9803], ["F", "4e", 0.5, 0.0973, 0.5005], ["F", "4e", 0.5, 0.2336, 0.4924]], "relaxed_in": "r²SCAN+U (U = 2.5 eV on Fe)", "before_relaxation": {"source": "a calculated one from the Materials Project", "space_group": "Amm2", "cell": {"a": 3.253, "b": 20.549, "c": 6.792}, "sites": [["Fe", "2a", 0, 0, 0], ["Fe", "2b", 0.5, 0, 0.4602], ["Fe", "4d", 0, 0.1667, 0.4892], ["Fe", "4e", 0.5, 0.166, 0.9878], ["O", "2a", 0, 0, 0.3022], ["F", "2a", 0, 0, 0.6826], ["F", "4d", 0, 0.1682, 0.1911], ["F", "4d", 0, 0.1684, 0.7872], ["F", "4e", 0.5, 0.0684, 0.9842], ["F", "4e", 0.5, 0.0982, 0.4935], ["F", "4e", 0.5, 0.2341, 0.4894]]}}, "notes_on_the_results": {"notes": ["Through its 1 O and 5 F, Fe1 shares edges with 2 Fe, and corners with 8 Fe (Fe–O/F–Fe 124 to 133°). Through its 2 O and 4 F, Fe2 shares edges with 2 Fe, and corners with 8 Fe (Fe–O/F–Fe 124 to 133°). Through their 6 F, Fe3 and Fe4 each share edges with 2 Fe, and corners with 8 Fe (Fe–F–Fe 130°).", "Another structure of this formula, one from the Materials Project in space group Cm, lies 6 meV per atom above the crystal.", "Occupations of the d shells' natural orbitals, out of 1 for each spin, with U = 2.5 eV on Fe: Fe1, majority 1.00 × 4, 0.98 and minority 0.99, 0.11, 0.06, 0.04 × 2; Fe2, majority 1.00, 0.99 × 4 and minority 0.23, 0.20, 0.12, 0.09 × 2; Fe3, majority 1.00 × 3, 0.99 × 2 and minority 0.99, 0.10, 0.06, 0.03 × 2; Fe4, majority 1.00 × 4, 0.99 and minority 0.99, 0.10, 0.06, 0.03 × 2.", "The electrons with a U may settle in several states, and this is the lowest that a search found in this cell.", "Whether the band gap is direct is left open, since the calculated cell is nearly 3 copies of a smaller one, whose bands it folds together."]}, "run_times": {"relaxation_and_ground_state": ["r²SCAN+U single point, 28 runs (18 atoms): from 14 s (56 k-points, light settings) to 42 s (56 k-points, spin-polarised, light settings) on 4 vCPUs (AMD EPYC), summing to 14 min.", "r²SCAN+U single point, 20 runs (spin-polarised): from 13 s (36 atoms, 28 k-points, light settings) to 41 s (18 atoms, 192 k-points) on 16 vCPUs (AMD EPYC), summing to 8.8 min.", "r²SCAN+U search for the lowest filling of the orbitals, 2 runs (18 atoms, 15 k-points, spin-polarised, light settings): 28 s to 4.4 min each on 4 vCPUs (AMD EPYC).", "r²SCAN+U relaxation, 3 runs (spin-polarised): from 25 s (18 atoms, 84 k-points, 6 steps) to 75 s (36 atoms, 42 k-points, 7 steps) on 16 vCPUs (AMD EPYC), summing to 2.1 min.", "r²SCAN+U single point with band energies, 2 runs (18 atoms, 168 k-points, spin-polarised): 19 s (bands at 18 k-points) and 31 s (bands at 119 k-points) on 16 vCPUs (AMD EPYC).", "Together these used 4.4 vCPU-hours."]}}